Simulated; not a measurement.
{"formula": "UB2C", "space_group": "R-3m", "property": "optical response and colour of a metal", "method": {"name": "r²SCAN", "program": "dft", "known_error": "In our tests on 21 metals, its reflectance near 633 nm missed the measured one by 4 percentage points in the median, but by 19 to 28 in copper, TiN and AuAl₂, and in an earlier test by 38 in VN."}, "notes": ["The spectrum is that of independent particles, without local fields or spin–orbit coupling. The free electrons' damping isn't calculated, but taken as 0.1 eV. The transitions between bands are smeared by 0.1 eV, and their lifetimes, which would smooth peaks and dips, are left out.", "A reflectance is a flat surface's at normal incidence, and the colour is that of its mirror reflection in daylight. They and ε are means over polarisations. The film is free-standing and has that mean ε, and the sunlight is AM1.5G. The sphere is far smaller than the wavelength, and a value for a range is a mean over photon energy.", "These are the figures of the magnetic order that is given, and can change much with that order. The plasma energy and colour can be far off if the moments are false. Correlation, which makes the electrons of a narrow f band heavier, is left out, so the real plasma energies are probably lower. Its magnetic order, with its orbitals, has less symmetry than the structure, and so adds to any difference between polarisations. Domains, or warmth, would average that part out. r²SCAN misplaces the f levels of uranium, so the transitions from or to them are unreliable.", "The lowest plasmon is taken as the first energy at which ε₁ rises through zero with an ε₂ under 2, or under 5 if that zero is sharp. The strongest peak of energy loss can lie far higher. Over 8 eV ε₁ often grazes zero, so the plasmon can be many eV wide, and another zero could have counted. Its energy hasn't been tested against measurement.", "The remaining notes are on the crystal's structure and ground state.", "A partly filled 5f shell has several states in r²SCAN, and a calculation can end in one that is up to 0.1 eV per atom above the lowest, with another gap and another ranking of the magnetic orders. In our tests, r²SCAN's volumes for metals with moments on uranium ran from 4% too small to 7% too large. In our tests against measurement, r²SCAN bound uranium's carbides too weakly, by 0.05 to 0.3 eV per atom, and most where they have least carbon.", "DFT can miss strong correlation in the 5f bands of uranium, so the real states at the Fermi level may be quite different.", "r²SCAN can give a metal moments that are too large, or that the real one lacks, and can choose the wrong order."], "caution": "The crystal's structure or ground state is in some doubt; see the notes after the results.", "structure": {"cell": {"a": 6.573, "c": 10.878}, "sites": [["U", "3a", 0, 0, 0], ["U", "6c", 0, 0, 0.3106], ["B", "18g", 0.2725, 0, 0.5], ["C", "9d", 0.5, 0, 0.5]], "relaxed_in": "r²SCAN", "starting_structure": "a calculated one from the Materials Project"}, "values": {"unscreened_plasma_energy_of_free_electrons_eV": 1.83, "least_unscreened_plasma_energy_over_polarisations_eV": 1.76, "polarisation_of_plasmon_and_onset": "none, as they are those of the mean ε", "lowest_plasmon_eV": 18.37, "interband_onset_eV": null, "reflectance_percent": {"450 nm": 42, "550 nm": 44, "633 nm": 48, "650 nm": 49}, "permittivity_at_633_nm": {"ε1": 2.5, "ε2": 16}, "interband_ε2": {"0.5 eV": 40, "0.75 eV": 42, "1 eV": 32, "1.25 eV": 24, "1.5 eV": 22, "2 eV": 16, "3 eV": 12, "5 eV": 8.6}, "colour_CIELAB": {"L*": 73, "a*": 2, "b*": 3, "C*": 3}, "sunlight_absorbed_by_an_opaque_piece_percent": 50, "daylight_through_a_10_nm_film_percent": 31, "width_of_hyperbolic_range_eV": 0.0, "absorption_of_a_small_sphere_in_water_um2_per_um3": {"400 to 700 nm": 15, "700 to 1350 nm": 5.4}, "mean_interband_ε2_from_800_to_2500_nm": 32}, "ground_state": {"method": "r²SCAN", "program": "dft", "energy_above_hull_meV_per_atom": 1, "magnetic_order": "ferrimagnetic", "kind_of_order_is_decided_in_this_method": false}, "notes_on_the_results": {"notes": ["The free electrons' plasma energy is 1.83 eV (1.9 across c and 1.8 along c). The mean ε₁ first rises through zero at 0.21 eV, but with an ε₂ of 67 that is too damped to count as a plasmon. The lowest zero that is sharp, or has little loss, is the plasmon at 18.37 eV.", "Up to 8 eV, the mean ε₂ of the transitions between bands has a local peak of 44 at 0.6 eV. It is already over 1 at 0.3 eV, the lowest energy that is looked at, so no onset is given. A clear window, in which it stays under 1 just above the plasmon, is looked for only where the plasmon lies under 5 eV.", "At 633 nm, depending on the polarisation, it reflects 51% across c and 42% along c, a contrast of 9 points.", "The absorption of a small sphere of it in water has no strong, clear peak between 0.5 and 5 eV, but rises to 41 μm² per μm³ by 5 eV. The sphere's plasmon needs ε₁ near −3.5 and a small ε₂.", "From 7.68 eV to 8 eV, the highest that is looked at, ε₁ is negative for one polarisation and positive for another. But to count as hyperbolic it has to be larger in size than ε₂ in both, and no such range is 0.05 eV wide. Within that stretch it comes nearest at 7.99 eV, where ε is 1.1 + 5.2i across c and −0.64 + 7.7i along c.", "The remaining notes are on the crystal's structure and ground state.", "The ground state's moments on uranium are the spins alone, without the orbital moments that spin–orbit coupling brings. The real moments on uranium, and their order, may be quite different, and in many such metals they vanish.", "The magnetic order is undecided, since most of the net moment is that of U spins, alone or in chains or layers, on which the other spins' couplings largely cancel, and no order was obtained that differs only in that these alternate.", "Spin–orbit coupling takes the ground state's density of states at the Fermi level from 0.27 to 0.47 per eV per atom."]}, "run_times": {"this_property": ["r²SCAN single point with independent-particle optics (12 atoms, 864 k-points, 81 empty bands, spin-polarised): 57 min on 16 vCPUs (AMD EPYC)."]}}